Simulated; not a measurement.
{"formula": "SrPd3Au9", "space_group": "C2/m", "property": "Bader charges", "method": {"name": "r²SCAN, with Bader's analysis of the density", "program": "our DFT code", "known_error": "In our tests on over 100 crystals, our DFT code's and VASP's mean charges of an element differed by 0.01 e in the median, and by about 0.3 e at most, in perchlorates, where our DFT code's match a calculation with all the electrons."}, "notes": ["Sites are numbered by element in the order of the structure's list, and are given only where an element's atoms differ by 0.05 e or more.", "A Bader charge is not an oxidation state: in a salt it's usually smaller, and in an alloy it also counts how the atoms share the space.", "Our own script averages the atoms' charges, and gives any maximum of the density on a bond between two like atoms of a non-metal or metalloid to those atoms.", "Electrons between the atoms, as in an electride, count as an atom's unless the density has a maximum there.", "The values leave out spin–orbit coupling."], "values": {"mean_charges_e": {"Sr": 1.51, "Pd": -0.02, "Au": -0.16}, "charges_of_unlike_sites_e": {"Au1": -0.14, "Au2": -0.19, "Au3": -0.13}, "mean_basin_volumes_Å3": {"Sr": 17.6, "Pd": 15.9, "Au": 19.7}}, "structure": {"cell": {"a": 5.625, "b": 13.145, "c": 7.085, "beta": 112.25}, "sites": [["Sr", "2a", 0, 0, 0], ["Pd", "2c", 0, 0, 0.5], ["Pd", "4e", 0.25, 0.25, 0], ["Au", "2d", 0, 0.5, 0.5], ["Au", "8j", 0.1094, 0.3897, 0.218], ["Au", "8j", 0.1535, 0.1742, 0.3417]], "relaxed_in": "r²SCAN", "starting_structure": "a calculated one from the Alexandria database"}, "ground_state": {"method": "r²SCAN", "program": "our DFT code", "energy_above_hull_meV_per_atom": 26, "magnetic_order": "none"}, "run_times": {"this_property": ["Our DFT code, r²SCAN single point with Bader charges (13 atoms, 420 k-points): 33 s on 16 vCPUs (AMD EPYC)."]}}